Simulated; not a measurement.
{"formula": "La8IrSe4S3", "space_group": "R-3m", "property": "surface energy and work function", "of": {"face": "(0 0 0 1)", "terminations": ["4 La, with IrS3 at 1.63 Å beneath it as cut", "4 Se, with 4 La at 1.86 Å beneath it as cut"]}, "method": {"name": "r²SCAN+rVV10 on a slab", "program": "dft", "known_error": "In our r²SCAN tests, work functions were 0.2 eV too low on average and up to 0.7 (37 faces of 16 crystals), and five elements' mean surface energies within 21% of measurement; compounds' are untested."}, "notes": ["The surface stress is rough: in our test on one face of a metal, it went from 0.8 to 1.9 N/m with the mesh and the thickness.", "The cut breaks 19.4 La–Se (3.05 to 3.12 Å) bonds per nm², for the two new faces together.", "The slab's two sides differ, so its energy and stress are their means, and any pair of numbers is in the order of the terminations.", "The slab is bare and stoichiometric. A learned potential (PET-OMat) chose its cut and starting positions, from which r²SCAN+rVV10 relaxed it, with its middle held. A reconstruction may have been missed, and no other thickness was tried.", "The values leave out spin–orbit coupling."], "values": {"mean_surface_energy_J_per_m2": 1.47, "work_function_eV": [3.37, 5.72], "mean_tensile_surface_stress_averaged_over_directions_N_per_m": -0.3, "outer_atoms_move_out_from_slab_middle_A": [{"La": -0.09}, {"Se": {"least": -0.24, "greatest": -0.06}}]}, "structure": {"cell": {"a": 8.461, "c": 20.969}, "sites": [["La", "6c", 0, 0, 0.2546], ["La", "18h", 0.1632, 0.8368, 0.0776], ["Ir", "3a", 0, 0, 0], ["Se", "3b", 0, 0, 0.5], ["Se", "9d", 0.5, 0, 0.5], ["S", "9e", 0.5, 0, 0]], "relaxed_in": "r²SCAN+rVV10", "starting_structure": "a calculated one from the Alexandria database", "slab": {"atoms": 32, "thickness_A": 14.0, "surface_cell": {"a": 8.46, "b": 8.46, "gamma": 120.0}}}, "ground_state": {"method": "r²SCAN+rVV10", "program": "dft", "energy_above_hull_meV_per_atom": 0, "magnetic_order": "none"}, "notes_on_the_results": {"notes": ["Another cut of this face gives 1.3 J/m², as the mean of its two sides."]}, "run_times": {"this_property": ["The learned potential PET-OMat, first guess at the structure, which DFT may not use (16 atoms): 12 s on 4 vCPUs (AMD EPYC).", "The learned potential PET-OMat, screening and relaxations of candidate slabs, 3 runs (at most 112 atoms): from 45 s (1 face) to 2.9 min (13 faces) on 16 vCPUs, summing to 4.5 min.", "r²SCAN+rVV10 relaxation in a fixed cell, 5 runs (32 atoms, 25 k-points, cell with vacuum): from 49 s (5 steps) to 3.6 min (6 steps) on 16 vCPUs, summing to 8.1 min.", "r²SCAN+rVV10 single point, 8 runs: from 27 s (16 atoms, 490 k-points) to 79 s (32 atoms, 49 k-points, cell with vacuum) on 16 vCPUs (AMD EPYC), summing to 6.9 min.", "Together these used 5.2 vCPU-hours.", "These runs were for 5 cuts of its faces together."]}}